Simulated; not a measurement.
{"formula": "Cu2MoS4", "space_group": "P-42m", "property": "doping limits", "method": {"name": "r²SCAN+rVV10 supercells of the charged native defects, at one k-point, corrected for their size, and set against HSE06's band edges", "program": "VASP 6.6.1, with our DFT code for the band edges and the permittivity, and pydefect 0.10.1 for the correction", "known_error": "Where two crystals' limits differed by 0.75 eV or more, the one with the lower value had reached the higher measured carrier density in 26 of 26 p-type pairs, mostly against three oxides, and 36 of 47 n-type ones, and in wide gaps the limits can be too hopeful by 0.7 eV or more."}, "notes": ["The limits are from vacancies of Cu, Mo and S; interstitial Cu, Mo and S; the antisites S on Cu, S on Mo, Cu on S, Mo on S, Mo on Cu and Cu on Mo. Net charges are in brackets, with any spin. With its electrons paired, each is taken at its usual charges, or, if it has none, at growing charges of both signs, up to one that is too great for it, and beyond 4 only as far as its ions' full charges lead. Unpaired electrons are tried where one of those states has a level for them. A listed state needn't be the defect's stable one anywhere in the gap, and at a high charge may include carriers that the host traps beside it. The supercell has 56 atoms, and its images lie 10.7 Å apart. There, at one mean-value k-point, away from Γ, VASP relaxed 82 defect structures with PBEsol, and then, with r²SCAN+rVV10, each defect's best at each charge that it held. A relaxation stops, often at its first step in the second functional, once it is predicted to gain under 4 meV more in the first or 8 meV in the second, and that gain is counted. One that runs out of steps may have up to 50 meV left. The size correction (after Kumagai and Oba) uses a static permittivity of 5.0 to 7.7 by axis.", "A limit is the Fermi level at which the first of these native defects costs nothing, and says nothing of whether a dopant dissolves or is shallow.", "The remaining notes are on the crystal's structure and ground state.", "r²SCAN+rVV10 puts Cu's and Ag's filled d levels too high, so such a compound's gap is typically 0.6 to 1.1 eV too narrow, and can close."], "caution": "Some of these results are doubtful; see the notes after them.", "structure": {"cell": {"a": 5.36, "c": 5.166}, "sites": [["Cu", "2e", 0.5, 0, 0], ["Mo", "1a", 0, 0, 0], ["S", "4n", 0.2404, 0.2404, 0.2494]], "relaxed_in": "r²SCAN+rVV10", "starting_structure": "a calculated one from the Alexandria database"}, "values": {"host_band_gap_eV": 1.83, "p_type_limit_above_valence_band_eV": -0.02, "n_type_limit_below_conduction_band_eV": -0.42, "growth_for_these_limits": "the best for each doping", "are_only_lower_bounds": true}, "ground_state": {"method": "r²SCAN+rVV10", "program": "our DFT code", "energy_above_hull_meV_per_atom": 75, "magnetic_order": "none"}, "notes_on_the_results": {"notes": ["Aligned by the mean electrostatic potential, HSE06's valence-band top lies 0.49 eV below r²SCAN+rVV10's, and its conduction-band bottom 0.18 eV above r²SCAN+rVV10's, whose gap is 1.16 eV with the supercell's settings. The chemical potentials are bounded by the crystal's competing phases, calculated in our DFT code with r²SCAN+rVV10 at 0 K. Any lower form of its own formula is ignored. These energies put the crystal 75 meV per atom above its competing phases of other formulas, so it is taken as level with them, which narrows the chemical potentials' range or fixes them. No growth is in equilibrium with so unstable a crystal. Its own atoms' chemical potentials are on average 0.07 eV higher than those that are used, and one element's may be many times that, which could shift a limit either way.", "p-type limit: −0.02 eV, counted from the valence-band top into the gap, and so inside the band. Only with the Fermi level there would interstitial Cu (+) cost nothing. By HSE06's edges that is too near the edge to tell whether p-type doping is hindered. This is with chemical potentials, counted from the elements at 0 K, of −0.52 eV for Cu, −2.85 eV for Mo and −0.06 eV for S, in equilibrium with solid MoS₂ from the Materials Project, solid CuS from our own calculations and solid CuS₂ from the Materials Project. The limit depends on how stable solid CuS really is, for which only a predicted structure was used.", "In that growth, with the Fermi level at the valence-band top, the formation energies, in the order in which the donors would pin it, are 0.02 eV for interstitial Cu (+), 0.97 eV for S on Mo (+, spin 1/2), 4.77 eV for interstitial Mo (4+), 3.71 eV for interstitial Mo (3+, spin 1/2), 1.40 eV for S on Cu (+), 7.80 eV for interstitial Mo (5+, spin 1/2), 9.54 eV for interstitial Mo (6+), 3.35 eV for interstitial Mo (2+, spin 1), 1.99 eV for Mo on Cu (+), 6.46 eV for Mo on S (3+, spin 1/2), 2.29 eV for Cu on S (+), 2.59 eV for the S vacancy (+, spin 1/2), 6.08 eV for Mo on S (2+, spin 1), 3.85 eV for interstitial Mo (+, spin 3/2) and 6.50 eV for Mo on S (+, spin 1/2). Where a defect costs more at a greater charge, by these energies it never takes that charge with the Fermi level in the gap. For Mo on S (4+) there is only a rough estimate from PBEsol, by which it would pin the Fermi level later. Interstitial Cu (+) has 3 S at 2.29 Å and 2 Cu at 2.61 Å.", "n-type limit: −0.42 eV, counted from the conduction-band bottom into the gap, and so inside the band. Only with the Fermi level there would the Cu vacancy (−) cost nothing. This is with chemical potentials, counted from the elements at 0 K, of −0.17 eV for Cu, −2.15 eV for Mo and −0.41 eV for S, in equilibrium with solid MoS₂ from the Materials Project, solid CuS from our own calculations and solid Cu₃S₂ (structure by analogy). The limit depends on how stable solid CuS and solid Cu₃S₂ really are, for which only a predicted structure was used.", "In that growth, with the Fermi level at the conduction-band bottom, the formation energies, in the order in which the acceptors would pin it, are 0.42 eV for the Cu vacancy (−), 3.02 eV for Cu on Mo (3−, spin 1), 2.28 eV for Cu on Mo (2−, spin 3/2), 4.93 eV for the Mo vacancy (4−), 6.17 eV for Cu on Mo (5−), 3.75 eV for the Mo vacancy (3−, spin 1/2), 3.17 eV for S on Mo (2−), 3.35 eV for interstitial S (2−), 4.51 eV for the S vacancy (2−), 9.10 eV for Mo on S (4−), 2.53 eV for interstitial S (−, spin 1/2), 2.71 eV for S on Mo (−, spin 1/2), 6.17 eV for Mo on S (2−, spin 1), 3.22 eV for Cu on S (−, spin 1) and 5.91 eV for Mo on S (−, spin 1/2). Where a defect costs more at a greater charge, by these energies it never takes that charge with the Fermi level in the gap. Around the Cu vacancy (−), its 4 nearest S (at first 2.29 Å away) move by under 0.05 Å on average, and its 2 nearest Mo (at first 2.68 Å away) move by under 0.05 Å on average.", "The S vacancy (2+), S on Cu (3+), S on Cu (2+), S on Mo (2+), Cu on S (3+), Cu on S (2+), Mo on S (6+), Mo on Cu (5+), Mo on Cu (3+), Mo on Cu (4+) and Mo on Cu (2+) are left out, since each doesn't hold that charge here, and takes electrons from the valence band or from distant atoms. The Mo vacancy (6−), the Mo vacancy (5−), interstitial S (3−), S on Mo (4−), S on Mo (3−), Cu on S (3−), Cu on S (2−), Cu on Mo (4−) and Mo on S (3−) are left out, since each doesn't hold that charge here, and gives electrons to the conduction band or to distant atoms. The S vacancy (−) is left out, since it gave no energy, so a limit may in truth lie deeper in the gap. Whether a defect holds a charge was tested only in PBEsol or r²SCAN, so a state that is left out might be held with the Fermi level between r²SCAN's band edge and HSE06's. Both limits lie beyond r²SCAN's own band edges, so such a state could pin the Fermi level sooner. A hole or an electron in a wide orbital that is made of a band's own states is taken to move with that band's edge from r²SCAN to HSE06. The formation energies above include that change, which is 2.95 eV for interstitial Mo (6+), 2.46 eV for interstitial Mo (5+, spin 1/2), 0.35 eV for interstitial S (2−), 0.18 eV for interstitial S (−, spin 1/2), 0.18 eV for Cu on S (−, spin 1), 0.35 eV for Cu on Mo (5−) and 0.70 eV for Mo on S (4−).", "The remaining notes are on the crystal's structure and ground state.", "Another structure of this formula, one built by analogy with a form of Cu₂WS₄, in space group I-42m, lies 7 meV per atom below the crystal."]}, "run_times": {"this_property": ["Our DFT code, r²SCAN single point, 2 runs (7 atoms): 6 s (54 k-points) and 12 s (250 k-points) on 4 vCPUs (AMD EPYC).", "Our DFT code, r²SCAN single point with band energies, 2 runs (7 atoms, 54 k-points): 8 s (bands at 62 k-points) and 10 s (bands at 24 k-points) on 4 vCPUs (AMD EPYC).", "Our DFT code, HSE06 single point with band energies (7 atoms, 108 k-points, bands at 7 k-points): 61 s on 16 vCPUs (AMD EPYC).", "Our DFT code, r²SCAN single point with band energies (7 atoms, 128 k-points, bands at 4 k-points): 7 s on 4 vCPUs (Intel Xeon).", "Our DFT code, r²SCAN DFPT Γ-point phonons, permittivity and Born charges with their ground state (7 atoms, 96 k-points, further k-points of its own for the field's response): 15 s on 16 vCPUs (AMD EPYC).", "pydefect, finite-size charge corrections, 120 runs: 2 to 3 s each on 4 vCPUs, summing to 4.2 min.", "Its runs, timed or not, include those on the perfect crystal, and any on an element, but not those behind its hull of competing phases."]}}